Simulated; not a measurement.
{"formula": "Cu2MgO4", "space_group": "I4_1/a", "property": "lattice thermal conductivity", "of": {"temperature_K": 300}, "method": {"name": "the phonons' Boltzmann equation with three-phonon, four-phonon and isotope scattering, and wave-like tunnelling between branches, on forces from r²SCAN", "program": "The DFT code, phono3py 4.13 and FourPhonon 1.3, with our own scripts for the force constants", "known_error": "In our test of r²SCAN near 300 K on 44 crystals that are bonded in three dimensions, it lay typically 13% above single crystals' measured values and 50% above polycrystals', and one in ten was off by a factor of 2."}, "notes": ["The crystal is taken as perfectly ordered, and any mixing of its elements on one kind of site, as in a solid solution, would usually lower the conductivity, and greatly if their masses differ widely.", "The conductivity is a mean over directions, for the perfect lattice as it is at 0 K, whether or not that survives to this temperature.", "The force constants were fitted to the forces in 100 randomly displaced supercells, with Born charges found by perturbation theory with r²SCAN.", "The strongest bonds set the cubic forces' share, which says little of a loosely held atom.", "The carriers' medians are weighted by the heat that each mode carries, and that of the free path needn't be the product of the other two. These medians follow whichever modes still carry the heat, so more scattering can raise them.", "Branches are counted from the lowest at each wavevector.", "The phonons' mesh has 490 wavevectors, and a listed mode's share of the heat is that of all its equivalent wavevectors together. The modes nearest Γ also stand for the longer waves that the mesh misses, so their shares, and those of the lowest frequencies, depend on the mesh.", "Tunnelling between branches is in the conductivity, and is left out of the shares of the heat and of the medians.", "The grains' walls are taken to scatter every phonon. The values by axis within one grain have the bulk crystal's tunnelling.", "Wavevectors q are in the reciprocal axes of the conventional cell.", "The remaining notes are on the crystal's structure and ground state.", "In our tests on oxides and fluorides of Cu or Ag that is beyond divalent, the gap in r²SCAN was typically 45 to 65% narrower than HSE06's, which may itself be too wide."], "caution": "The crystal's structure or ground state is in some doubt; see the notes after the results.", "values": {"conductivity_W_per_m_K": 6.1, "conductivity_by_axis_W_per_m_K": {"a": 6.3, "b": 6.3, "c": 5.8}, "isotopically_pure_conductivity_W_per_m_K": 6.2, "conductivity_in_100_nm_grains_W_per_m_K": 4.6, "conductivity_by_axis_within_one_100_nm_grain_W_per_m_K": {"a": 4.7, "b": 4.7, "c": 4.5}, "frequency_below_which_heat_is_carried_in_100_nm_grains_cm-1": {"50%": 97, "90%": 302}, "percent_of_heat_by_the_lowest_three_branches_in_100_nm_grains": 69, "lattice_thermal_diffusivity_mm2_per_s": 1.9, "isochoric_heat_capacity_MJ_per_m3_K": 3.21, "heat_carriers": {"median_free_path_nm": 25, "median_speed_km_per_s": 3.5, "median_lifetime_ps": 6.0, "percent_of_heat_capacity_that_carries_half_the_heat": 0.97}, "frequency_below_which_heat_is_carried_cm-1": {"50%": 78, "90%": 227}, "percent_of_heat_by_frequency_cm-1": {"0 to 50": 21, "50 to 100": 42, "100 to 150": 15, "150 to 200": 8, "200 to 250": 5, "250 to 300": 1, "300 to 350": 2, "350 to 400": 1, "over 400": 5}, "percent_of_heat_by_branch": {"1": 29, "2": 28, "3": 20, "4": 1, "5": 2, "6": 1, "7 to 42": 20}, "modes_that_carry_the_most_heat": [{"branch": 3, "at": "q = (1/7, 0, 0)", "equivalent_wavevectors": 4, "frequency_cm-1": 60, "speed_km_per_s": 6.6, "lifetime_ps": 15, "percent_of_heat": 5.6}, {"branch": 3, "at": "q = (1/7, 0, 1/5)", "equivalent_wavevectors": 8, "frequency_cm-1": 76, "speed_km_per_s": 6.3, "lifetime_ps": 7.3, "percent_of_heat": 4.1}, {"branch": 2, "at": "q = (1/7, 0, 0)", "equivalent_wavevectors": 4, "frequency_cm-1": 32, "speed_km_per_s": 3.6, "lifetime_ps": 34, "percent_of_heat": 3.9}, {"branch": 2, "at": "q = (1/7, 1/7, 0)", "equivalent_wavevectors": 4, "frequency_cm-1": 49, "speed_km_per_s": 4.4, "lifetime_ps": 24, "percent_of_heat": 3.3}, {"branch": 1, "at": "q = (1/7, 0, 0)", "equivalent_wavevectors": 4, "frequency_cm-1": 27, "speed_km_per_s": 3.7, "lifetime_ps": 23, "percent_of_heat": 2.8}, {"branch": 1, "at": "q = (1/7, 0, 1/5)", "equivalent_wavevectors": 8, "frequency_cm-1": 37, "speed_km_per_s": 3.4, "lifetime_ps": 17, "percent_of_heat": 2.7}, {"branch": 2, "at": "q = (0, 0, 1/5)", "equivalent_wavevectors": 2, "frequency_cm-1": 26, "speed_km_per_s": 3.5, "lifetime_ps": 58, "percent_of_heat": 2.3}, {"branch": 1, "at": "q = (0, 0, 1/5)", "equivalent_wavevectors": 2, "frequency_cm-1": 26, "speed_km_per_s": 3.5, "lifetime_ps": 58, "percent_of_heat": 2.3}], "heat_capacity_weighted_anharmonic_linewidth_percent_of_frequency": 2.2, "cubic_forces_at_classical_thermal_displacements_percent_of_harmonic": 14, "four_phonon_percent_of_heat_carrying_phonons_scattering": 13, "tunnelling_percent_of_conductivity": 7}, "structure": {"origin_choice": 2, "cell": {"a": 5.368, "c": 9.313}, "sites": [["Cu", "8c", 0, 0, 0], ["Mg", "4b", 0, 0.25, 0.625], ["O", "16f", 0.1569, 0.0468, 0.8272]], "relaxed_in": "r²SCAN", "starting_structure": "a calculated one from the Materials Project"}, "ground_state": {"method": "r²SCAN", "program": "dft", "energy_above_hull_meV_per_atom": 12, "magnetic_order": "none"}, "notes_on_the_results": {"notes": ["The conductivity would be 16% higher without four-phonon scattering, and unchanged in the relaxation-time approximation.", "Our own correction for the longest sound waves, which phono3py's mesh samples poorly, gives 14% of the conductivity.", "Tunnelling isn't calculated again for the mean values without four-phonon scattering, with one isotope of each element and in grains, but is held at 0.45 W/(m K).", "By the fitted force constants, the lowest optical mode at Γ is 128 cm⁻¹, moving the atoms mostly along c, with 86% of its kinetic energy on Mg and 10% on Cu; and the lowest mode of the waves that double the cell, at the zone-boundary point q = (0, 0, 1), is 78 cm⁻¹, with 50% of its kinetic energy on Cu, 37% on O and 13% on Mg.", "A separate calculation of its harmonic spectrum, by frozen waves, found no imaginary mode at its own wavevectors.", "The remaining notes are on the crystal's structure and ground state.", "The crystal's relaxation moved far from the starting structure."]}, "run_times": {"this_property": ["Drawing of randomly displaced supercells: 2 s on 4 vCPUs (AMD EPYC).", "r²SCAN single point, 100 runs: from 10 s (42 atoms, 18 k-points) to 35 s (70 atoms, 24 k-points) on 16 vCPUs (AMD EPYC), summing to 27 min.", "r²SCAN single point, 4 runs (42 atoms, 12 k-points): 24 to 26 s each on 4 vCPUs (AMD EPYC), summing to 99 s.", "r²SCAN DFPT permittivity and Born charges with their ground state (14 atoms, 6×6×6 k-mesh, further k-points of its own for the field's response): 11 s on 16 vCPUs (AMD EPYC).", "phono3py and FourPhonon, phonon Boltzmann transport with three-phonon scattering and randomly sampled four-phonon processes, after a fit of force constants to given forces (14 atoms, 490 three-phonon q-points): 5.3 min on 16 vCPUs (AMD EPYC).", "Together these used 8.7 vCPU-hours."]}}